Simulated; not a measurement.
{"formula": "YZrCu", "space_group": "Cmcm", "property": "electric field gradients and quadrupole couplings", "method": {"name": "r²SCAN", "program": "dft", "known_error": "In our tests on 74 crystals, 83 quadrupole couplings of various elements lay typically 10% from the measured ones, and within 25% four times in five, though small ones can be far off."}, "notes": ["The gradients are for atoms at rest. Vzz is the tensor's principal value of largest size. A coupling is the size of eQVzz/h, for the isotope's tabulated quadrupole moment Q (Stone, IAEA, INDC(NDS)-0833, 2021)."], "caution": "Some of these results are doubtful; see the notes after them.", "values": {"sites": {"Y": {"Vzz_1e21_V_per_m2": 5.3, "asymmetry": 0.04}, "Zr": {"Vzz_1e21_V_per_m2": -2.35, "asymmetry": 0.99, "isotope": "91Zr", "quadrupole_coupling_size_MHz": 10.0, "highest_NQR_line_MHz": 2.65}, "Cu": {"Vzz_1e21_V_per_m2": 5.86, "asymmetry": 0.25, "Vzz_axis": "along a", "isotope": "63Cu", "quadrupole_coupling_size_MHz": 31.2, "highest_NQR_line_MHz": 15.7}}}, "structure": {"cell": {"a": 3.406, "b": 17.425, "c": 4.432}, "sites": [["Y", "4c", 0, 0.0947, 0.25], ["Zr", "4c", 0, 0.2873, 0.25], ["Cu", "4c", 0, 0.458, 0.25]], "relaxed_in": "r²SCAN", "starting_structure": "a calculated one from the Alexandria database"}, "ground_state": {"method": "r²SCAN", "program": "dft", "energy_above_hull_meV_per_atom": 96, "magnetic_order": "none"}, "notes_on_the_results": {"notes": ["By Löwdin's projections, Cu's d orbitals hold 9.70 electrons, and dxy + dx²−y² − (dxz + dyz)/2 − dz² is −0.02, with z along the axis of Vzz. These counts move charge from anions to cations, so they compare only between sites with like neighbours, and to about 0.03 electron. A positive imbalance makes Vzz more positive, but uneven p orbitals, which aren't counted, often outweigh it.", "At Y and Zr, a coarser mesh of k-points may change the gradient by up to a quarter, or by 0.04 × 10²¹ V/m² where it is small.", "Where the asymmetry is near 1, Vzz's sign and axis say little."]}, "run_times": {"this_property": ["r²SCAN single point with electric field gradients (6 atoms, 3,000 k-points): 25 s on 16 vCPUs (Intel Xeon).", "r²SCAN single point with electric field gradients (6 atoms, 1,440 k-points): 60 s on 4 vCPUs (Intel Xeon).", "r²SCAN single point (6 atoms, 640 k-points): 1.7 min on 4 vCPUs (Intel Xeon).", "Together these used 17 vCPU-minutes."]}}